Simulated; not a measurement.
{"material": "amorphous SiO₂/largely crystalline HfO₂ with an oxide layer of 75% Ag and 25% Mg", "family": "dipole layers between amorphous silica and largely crystalline hafnia", "design": {"dopant": "Mg", "codopant": "Ag", "share": 75}, "added_cations_1e14_per_cm2": {"Ag": 5.44, "Mg": 1.81}, "method": "Learned potentials made this structure. NEP89 quenched the two films, and PET-MAD relaxed them, and then, with every mass set to 25 u, melted the middle of the stack at 5000 K, held it at 3200 K for 4.5 ps, cooled it to 1400 K in 9 ps and then to 100 K, and relaxed it. r²SCAN at 500 eV (PAW, Γ point, dipole correction) then relaxed it for up to 12 steps, towards 0.12 eV/Å. Atoms tagged 0 stayed where the potentials put them, and those tagged 2 moved as one body. The undoped stacks' and crystalline oxides' values were calculated beforehand in the DFT code, with the same PAW files. A threshold shift is the vacuum step of a blank, which is the same stack with a layer of HfO₂, less this stack's.", "check_against_measurements": "This method missed its check: for six elements, differences between mean shifts were 0.32 V off, where 0.25 was allowed and predicting no change gives 0.44. That supports a large change's direction, and not its size. The other quantities are unchecked. No measured shift was compared for Ag.", "limits": "There is no silicon channel, gate metal or fixed charge, and the layer was put at the interface by hand. The potentials have no explicit long-range electrostatics. PET-MAD's energies favour large dipoles more than r²SCAN's do, so it probably exaggerates differences between layers. The slab's free faces can set its gap. The melt's height is fixed by an assumed volume for each oxide, which the added thickness mostly repeats.", "note": "This is one small glass. Its step scatters from glass to glass by 0.6 to 1.2 V, depending on the layer, so only the mean of many is a prediction. A state's shares are as the DFT code divides it among the atoms, and another division would give other shares.", "zero_of_the_shifts": "The blank only adds HfO₂ to HfO₂, which should shift nothing, yet its vacuum step lies 0.26 ± 0.05 V from that of the stack with no layer, for an unknown cause. So the zero of these shifts is unsure by about that much, and those from the blank were mostly more negative than the measured ones.", "threshold_shift_of_all_cells_V": {"mean": -0.831, "standard_error": 0.078, "cells": 123, "mean_from_the_stack_with_no_layer": -0.569}, "r2SCAN": {"vacuum_step_hafnia_less_silica_eV": -0.032, "slab_gap_eV": 2.132, "highest_filled_state_shares": {"Si": 0.0, "O": 0.41, "Hf": 0.03, "Ag": 0.56, "Mg": 0.0}, "lowest_empty_state_shares": {"Si": 0.08, "O": 0.49, "Hf": 0.01, "Ag": 0.39, "Mg": 0.03}, "threshold_shift_V": -1.662, "largest_force_left_eV_per_angstrom": 0.086, "dopants": {"Ag": {"effective_coordination_number": 3.47, "oxygen_bond_angstrom": 2.336, "share_of_its_oxygens_on_Si": 0.6, "share_of_its_oxygens_on_Hf": 0.4}, "Mg": {"effective_coordination_number": 3.47, "oxygen_bond_angstrom": 1.91, "share_of_its_oxygens_on_Si": 0.71, "share_of_its_oxygens_on_Hf": 0.43}}, "Si_O_Si_bridges": 42, "oxygens_on_one_Si": 12, "O_O_bonds": 0}, "structure_from_the_learned_potentials": {"cell_angstrom": [10.5, 10.5, 28.0], "elements": "Si O O O O O Si O O O O O Si Si O Si O O O Si O O O Si O Si Si Si O O Si Si O Si Si Si O O O Si Si O Si O O Si O O O O O Si O Si O O O O Si O Si O Si O O O O O O O O O O O O O O O Hf Hf O O O O O Hf Hf Hf Hf O O O O O O O Hf O Hf Hf O Hf O Hf Hf O O O O O Hf O O O O O O Hf O O O Hf O O Hf Hf O Hf O O Hf O Hf Hf O Hf O O O O O O Hf Hf Ag O Ag Ag O O Ag Mg O Mg O Ag Ag", "tags": "1101111100111111100001001000011101100010000010000010101010100010111001111112221212212121112122112122222122211121121221121211111222122122111222111111111111111", "positions_angstrom": [[9.403, 0.648, 11.49], [1.387, 3.071, 12.257], [5.498, 1.942, 7.725], [5.395, 7.567, 11.781], [7.95, 1.051, 12.198], [6.25, 5.105, 11.595], [2.514, 6.849, 9.351], [9.684, 4.514, 11.437], [8.62, 5.064, 6.626], [3.021, 6.167, 7.932], [2.826, 0.936, 12.159], [7.23, 3.065, 13.681], [5.364, 6.086, 12.524], [6.708, 1.643, 13.093], [2.342, 7.714, 12.63], [5.891, 0.001, 15.765], [5.72, 6.198, 14.078], [2.45, 4.68, 5.723], [6.457, 4.384, 7.954], [3.416, 8.642, 6.186], [3.221, 0.674, 7.365], [8.201, 5.886, 9.172], [1.993, 8.897, 6.982], [6.089, 3.212, 6.903], [4.436, 0.014, 16.647], [8.752, 9.887, 7.248], [2.376, 6.126, 6.417], [6.188, 8.374, 7.737], [5.011, 3.895, 5.9], [3.911, 1.727, 9.881], [2.368, 6.176, 12.215], [4.207, 0.957, 11.344], [9.232, 0.253, 5.948], [8.53, 3.464, 14.668], [0.208, 4.184, 12.577], [0.744, 7.982, 7.509], [3.233, 3.182, 7.718], [9.786, 8.64, 7.42], [1.09, 7.596, 9.044], [7.53, 5.58, 7.741], [8.826, 3.444, 6.527], [0.48, 1.343, 7.565], [0.002, 1.269, 6.006], [3.533, 9.895, 5.156], [2.256, 5.835, 10.571], [3.462, 3.5, 6.119], [7.404, 2.807, 6.055], [4.726, 8.61, 7.12], [8.807, 0.345, 8.567], [3.287, 2.171, 5.212], [8.194, 4.83, 15.419], [3.953, 1.818, 8.267], [0.071, 0.854, 12.639], [2.821, 0.724, 5.759], [3.823, 5.478, 12.505], [9.991, 2.781, 5.599], [5.406, 1.798, 12.071], [9.069, 2.975, 8.069], [4.959, 8.466, 10.526], [6.768, 6.92, 7.319], [9.789, 1.638, 8.626], [0.836, 6.633, 6.579], [1.524, 1.602, 12.906], [7.237, 9.408, 7.074], [4.721, 9.98, 11.022], [9.925, 1.672, 10.257], [1.138, 5.468, 12.997], [3.229, 7.18, 5.505], [1.272, 0.677, 5.245], [9.928, 3.609, 13.873], [6.042, 0.825, 14.368], [6.112, 8.515, 9.358], [9.3, 5.497, 19.185], [9.409, 3.657, 17.465], [9.286, 1.776, 19.247], [10.362, 5.402, 22.795], [2.305, 5.407, 22.834], [7.873, 3.659, 21.026], [2.733, 1.978, 17.377], [1.157, 0.152, 22.415], [1.499, 7.501, 16.929], [10.399, 3.651, 20.837], [2.306, 8.901, 22.834], [6.555, 8.947, 18.7], [5.106, 5.413, 22.776], [0.201, 0.152, 18.797], [3.737, 8.906, 21.299], [0.393, 3.771, 18.753], [0.22, 7.158, 18.663], [4.009, 9.021, 19.104], [5.108, 1.913, 22.777], [9.239, 8.933, 19.113], [10.399, 7.153, 20.838], [5.148, 7.158, 20.817], [1.356, 8.958, 18.969], [6.883, 3.597, 17.252], [8.99, 5.409, 21.322], [4.241, 7.492, 16.965], [8.989, 1.909, 21.322], [1.157, 7.154, 22.416], [7.875, 7.161, 21.026], [6.398, 0.161, 22.409], [5.106, 8.91, 22.773], [2.76, 8.906, 17.454], [1.158, 3.653, 22.416], [2.619, 0.153, 21.016], [5.147, 3.656, 20.821], [1.316, 5.515, 18.836], [6.595, 5.383, 18.928], [4.129, 5.407, 19.136], [6.399, 3.66, 22.409], [8.797, 2.021, 15.485], [1.35, 1.856, 18.941], [7.546, 5.411, 22.839], [3.973, 1.756, 19.058], [2.621, 3.656, 21.019], [10.362, 8.909, 22.794], [8.058, 8.766, 17.352], [6.809, 0.531, 17.011], [2.308, 1.902, 22.834], [6.558, 1.893, 19.081], [6.399, 7.161, 22.406], [6.83, 6.992, 17.089], [9.395, 0.17, 17.202], [5.377, 7.042, 18.679], [8.105, 5.337, 17.459], [1.593, 0.18, 16.931], [3.738, 1.906, 21.302], [7.549, 1.912, 22.844], [7.871, 0.162, 21.027], [5.401, 3.678, 18.683], [7.546, 8.912, 22.84], [3.737, 5.408, 21.302], [5.464, 0.214, 18.753], [2.618, 7.156, 21.015], [8.989, 8.912, 21.32], [9.292, 7.169, 17.179], [4.304, 3.245, 16.982], [1.591, 3.476, 17.051], [5.146, 0.159, 20.82], [10.366, 1.903, 22.79], [10.397, 0.149, 20.835], [10.451, 0.616, 15.415], [8.13, 2.041, 17.627], [0.553, 8.62, 11.994], [6.554, 9.054, 15.577], [8.765, 7.828, 10.055], [5.194, 4.415, 15.356], [9.396, 9.606, 11.09], [3.629, 7.92, 9.793], [1.026, 7.76, 14.721], [5.66, 7.357, 15.569], [10.02, 9.437, 14.81], [8.004, 4.948, 10.83], [1.63, 1.443, 14.505], [4.544, 4.005, 10.544], [2.834, 5.45, 16.951]]}, "structure_after_r2SCAN": {"cell_angstrom": [10.5, 10.5, 28.0], "elements": "Si O O O O O Si O O O O O Si Si O Si O O O Si O O O Si O Si Si Si O O Si Si O Si Si Si O O O Si Si O Si O O Si O O O O O Si O Si O O O O Si O Si O Si O O O O O O O O O O O O O O O Hf Hf O O O O O Hf Hf Hf Hf O O O O O O O Hf O Hf Hf O Hf O Hf Hf O O O O O Hf O O O O O O Hf O O O Hf O O Hf Hf O Hf O O Hf O Hf Hf O Hf O O O O O O Hf Hf Ag O Ag Ag O O Ag Mg O Mg O Ag Ag", "tags": "1101111100111111100001001000011101100010000010000010101010100010111001111112221212212121112122112122222122211121121221121211111222122122111222111111111111111", "positions_angstrom": [[9.691, 0.578, 11.426], [1.69, 3.064, 11.89], [5.498, 1.942, 7.725], [5.539, 7.421, 11.63], [8.224, 0.95, 12.06], [6.438, 4.955, 11.321], [2.569, 6.883, 9.342], [10.083, 4.706, 11.054], [8.62, 5.064, 6.626], [3.021, 6.167, 7.932], [3.123, 0.929, 12.168], [7.484, 3.02, 13.451], [5.618, 5.922, 12.314], [6.965, 1.603, 12.856], [2.722, 7.652, 12.559], [6.298, -0.129, 15.417], [6.162, 6.029, 13.804], [2.45, 4.68, 5.723], [6.457, 4.384, 7.954], [3.416, 8.642, 6.186], [3.221, 0.674, 7.365], [8.268, 5.921, 9.12], [1.993, 8.897, 6.982], [6.089, 3.212, 6.903], [4.85, -0.182, 16.267], [8.752, 9.887, 7.248], [2.376, 6.126, 6.417], [6.188, 8.374, 7.737], [5.011, 3.895, 5.9], [3.966, 1.651, 9.849], [2.666, 6.127, 12.174], [4.439, 0.934, 11.271], [9.232, 0.253, 5.948], [8.883, 3.353, 14.324], [0.511, 4.186, 12.211], [0.744, 7.982, 7.509], [3.233, 3.182, 7.718], [9.786, 8.64, 7.42], [1.12, 7.585, 9.042], [7.53, 5.58, 7.741], [8.826, 3.444, 6.527], [0.48, 1.343, 7.565], [0.002, 1.269, 6.006], [3.533, 9.895, 5.156], [2.478, 5.806, 10.528], [3.462, 3.5, 6.119], [7.404, 2.807, 6.055], [4.726, 8.61, 7.12], [8.807, 0.345, 8.567], [3.287, 2.171, 5.212], [8.738, 4.771, 15.031], [3.953, 1.818, 8.267], [0.39, 0.847, 12.55], [2.821, 0.724, 5.759], [4.076, 5.327, 12.426], [9.991, 2.781, 5.599], [5.702, 1.809, 11.809], [9.069, 2.975, 8.069], [5.033, 8.426, 10.498], [6.768, 6.92, 7.319], [9.789, 1.638, 8.626], [0.836, 6.633, 6.579], [1.815, 1.696, 12.753], [7.237, 9.408, 7.074], [4.898, 9.924, 11.055], [10.082, 1.668, 10.216], [1.407, 5.384, 12.908], [3.229, 7.18, 5.505], [1.272, 0.677, 5.245], [10.133, 3.422, 13.314], [6.282, 0.725, 14.042], [6.176, 8.524, 9.336], [9.848, 5.385, 18.77], [9.926, 3.52, 17.074], [9.804, 1.627, 18.84], [10.917, 5.28, 22.385], [2.86, 5.285, 22.424], [8.428, 3.537, 20.616], [3.193, 1.856, 16.946], [1.712, 0.03, 22.005], [2.012, 7.395, 16.558], [10.954, 3.529, 20.428], [2.861, 8.779, 22.424], [7.081, 8.865, 18.274], [5.662, 5.291, 22.366], [0.698, 0.033, 18.386], [4.292, 8.784, 20.89], [0.927, 3.684, 18.353], [0.777, 7.041, 18.28], [4.543, 8.884, 18.714], [5.663, 1.791, 22.368], [9.775, 8.794, 18.694], [10.954, 7.031, 20.428], [5.703, 7.036, 20.408], [1.884, 8.86, 18.597], [7.394, 3.507, 16.839], [9.545, 5.287, 20.912], [4.755, 7.38, 16.586], [9.544, 1.787, 20.912], [1.712, 7.032, 22.007], [8.43, 7.039, 20.617], [6.953, 0.039, 22.0], [5.662, 8.789, 22.364], [3.263, 8.794, 17.077], [1.714, 3.531, 22.007], [3.174, 0.031, 20.606], [5.702, 3.534, 20.411], [1.862, 5.416, 18.494], [7.131, 5.269, 18.532], [4.667, 5.282, 18.702], [6.954, 3.538, 21.999], [9.191, 1.914, 15.102], [1.846, 1.739, 18.5], [8.102, 5.289, 22.429], [4.468, 1.623, 18.641], [3.176, 3.534, 20.609], [10.917, 8.788, 22.384], [8.589, 8.639, 16.961], [7.197, 0.507, 16.604], [2.864, 1.781, 22.424], [7.074, 1.795, 18.706], [6.954, 7.039, 21.996], [7.368, 6.888, 16.702], [9.806, 0.039, 16.8], [5.899, 6.927, 18.281], [8.629, 5.221, 17.084], [2.012, 0.037, 16.511], [4.294, 1.784, 20.892], [8.105, 1.79, 22.434], [8.426, 0.041, 20.618], [5.905, 3.571, 18.271], [8.102, 8.79, 22.43], [4.292, 5.286, 20.892], [5.953, 0.118, 18.365], [3.174, 7.034, 20.605], [9.544, 8.79, 20.91], [9.846, 7.045, 16.744], [4.843, 3.016, 16.575], [2.159, 3.443, 16.687], [5.701, 0.037, 20.411], [10.922, 1.781, 22.38], [10.952, 0.028, 20.425], [10.836, 0.458, 15.043], [8.602, 1.934, 17.258], [0.864, 8.57, 12.104], [7.058, 8.978, 15.183], [8.945, 7.801, 10.064], [5.576, 4.28, 15.02], [9.757, 9.552, 11.001], [3.672, 7.989, 9.735], [0.728, 7.073, 14.618], [6.173, 7.271, 15.219], [10.465, 9.256, 14.438], [8.259, 4.876, 10.705], [1.928, 1.638, 14.351], [4.57, 4.122, 10.233], [3.321, 5.382, 16.384]]}, "run_times": ["melt and quench of 2 cells with the learned potential PET-MAD, 64 runs (157 atoms): 2,581 to 6,597 s each on 4 vCPUs (AMD EPYC, Intel Xeon).", "r²SCAN relaxation, 125 runs (157 atoms): 120 to 1,118 s each on 16 vCPUs (AMD EPYC, Intel Xeon).", "HSE06 single point, 4 runs (157 atoms): 373 to 488 s each on 16 vCPUs (AMD EPYC)."]}